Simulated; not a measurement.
{"title": "On fluorinated monoclinic HfO₂(-111), with 18.3 F per nm², SiFCl₃ hands one Cl to one Hf atom, and leaves with one of the surface's halogen atoms", "sort": "barrier of a ligand exchange", "process": "A model of a step in thermal atomic layer etching. Materials and reagents are varied systematically, so this pair needn't be a known or workable etch.", "equation": "F* + SiFCl₃ → Cl* + SiF₂Cl₂", "notation": "A star marks what is bound to the surface. Each gas is the one written molecule, though some would condense or form dimers, as those of Al and Ga do strongly.", "surface": "fluorinated monoclinic HfO₂(-111), with 18.3 F per nm². The reacting atom is one of the top Hf atoms, chosen for its bonds to F. It starts with 5 F and 3 O as neighbours, of which 1 F is terminal. Only paths that hand the ligand to that atom were searched.", "series": [{"series": "On fluorides and fluorinated surfaces, SiFCl₃ hands one Cl to a metal atom, and leaves with one of the surface's halogen atoms", "what_changes": "the surface", "here": "fluorinated monoclinic HfO₂(-111), with 18.3 F per nm²"}, {"series": "On fluorinated monoclinic HfO₂(-111), with 18.3 F per nm², a reagent hands one Cl to one Hf atom, and leaves with one of the surface's halogen atoms", "what_changes": "the reagent", "here": "SiFCl₃"}, {"series": "On fluorinated monoclinic HfO₂(-111), with 18.3 F per nm², a compound of Si hands one Cl to one Hf atom, and leaves with one of the surface's halogen atoms", "what_changes": "the ligands that stay", "here": "SiFCl₃"}], "method": {"slab": "The slab was cut from the bulk crystal, with 3 trilayers, of which the lowest is held. Some of the top layer's O were each exchanged for two F, at places that were sought with the learned potential PET-MAD and ranked in r²SCAN+rVV10. That layer is an oxyfluoride, with about a quarter of the F below the surface. Its back has the same ending, which is held too. For this record DFT relaxed all but the 48 held atoms of the slab's 132 (Hf₃₆O₄₈F₄₈), in a periodic cell of 11.87 by 12.09 Å at 114° (1.31 nm²) that is 27.5 Å high.", "dft": "Plane-wave PAW DFT, with a cutoff of 570 eV (around which the plane waves fade out), the Γ point alone, Gaussian smearing of 0.02 eV and a dipole correction. Each gas is one molecule in a box, at the same cutoff. Structures were converged on r²SCAN+rVV10's own forces, to 0.03 eV/Å unless a doubt says otherwise, by our optimiser, in which a learned potential only chooses the next point. Each energy is then a single point with a search for lower electronic states, magnetic ones included. The values in HSE06-D3(BJ), rev-vdW-DF2, RPBE and ωB97M-V are such single points on r²SCAN+rVV10's structures, and not those methods' own minima or saddles. RPBE has no dispersion term, so can put a state that dispersion binds, as it does a large adsorbed molecule, far too high.", "search": "Paths were searched with the potential PET-MAD (PET-MAD-S 1.6, learned from r²SCAN without spin), with D3(BJ) added. From 45 choices of reacting atoms it relaxed 224 poses with the bonds half made, tried to climb from 38 of them to saddles, and drove the bonds from 20 other starts, and found 31 paths, repeats included. The choices were of these sorts: Si goes to a terminal F of the same Hf atom; Si goes to a terminal F that isn't bonded to that Hf atom; Si goes to a bridging F of the same Hf atom; Si goes to a bridging F that isn't bonded to that Hf atom. 7 of the lowest paths were then tried in DFT. The record gives one that runs downhill from the gas if there is one, and otherwise the lowest, preferring those without side reactions. Each saddle has a negative curvature in DFT, and was followed down on both sides. A lower path, or another reaction altogether, may exist. Any barrier between the gas and the path's start wasn't searched for in DFT. Where a path's products lie above its saddle, it was ranked mostly by their energy in the potential. The potential also searched for deeper bound states, from about 30 starts in which the ligand had already passed. In r²SCAN+rVV10, none had a rise to the products over 0.1 eV above the path's largest.", "zero_point_terms": "They are harmonic, from the vibrations of 7 atoms at and around the reacting bonds, with all the others held.", "warnings": "The optimiser's points go through the program's interface for dynamics, which can warn of a trajectory's energy whenever the search jumps to an unrelated structure. A real change of electronic state at a given structure shows against its single point, and is then listed as a doubt."}, "known_errors": ["This sort missed our check against the temperatures at which chlorosilanes begin to exchange Cl for F on fluoride powders, which tests only an order. Over 14 cases, the path's highest point over the free reagent in r²SCAN+rVV10 put 16 of 22 like pairs (73%) in the measured order, where the mark was 75% and chance gives 50%. No other reagent or sort of surface was tested. Si(CH₃)₄, which doesn't react, lay above SiCl₄ on 5 of the 5 fluorides that have both values, where the mark was 5 of 6. No single step's measured barrier was found.", "A search with twice the effort and another seed led DFT to a highest saddle or a product over 0.1 eV lower in 8 of 28 repeated cases (by up to 1.19 eV), and to another sort of outcome in 3. On bare oxides alone, it found a lower one in 4 of 7. A finer k-mesh changed 14 cases' energies by 0.003 eV on average (0.4% of their mean size), and by at most 0.01.", "Molecules and crystals passed our check of the changes between like cases, against measured or tabulated enthalpies, which include the vibrations that these energies lack. r²SCAN+rVV10's mean errors, with their shares of the enthalpies' mean size, were 0.17 eV (5%) for 19 sublimations of halides, 0.10 eV (9%) for 13 gaseous dimers and adducts, 0.31 eV (33%) for 9 gas reactions that each exchange two to four F for Cl (half of it from InF₃ alone) and 0.33 eV (35%) for 4 reactions that form gaseous acetylacetonates. In the first two groups its values mostly lie above the enthalpies. On r²SCAN+rVV10's structures the four shares were 4, 8, 50 and 52% in HSE06-D3(BJ); 11, 10, 39 and 46% in rev-vdW-DF2; 43, 42, 41 and 53% in RPBE; 4, 5, 35 and 24% in ωB97M-V.", "Energies are electronic ones, extrapolated to no smearing, with no zero-point, thermal or entropy terms and no spin–orbit coupling. They hold for this slab and coverage, and the slab's size wasn't varied for this case."], "doubts": ["Some of these results are doubtful; see the notes after them."], "reacting_bonds": {"site_and_mechanism": "Si goes to a terminal F of the same Hf atom", "bonds_to_form": ["Cl136–Hf112", "Si133–F131"], "bonds_to_break": ["Si133–Cl136"], "bonds_free_to_break_or_stay": ["F131–Hf112"]}, "outcome": "One saddle was found on the path. The step's largest rise is from the adsorbed complex to the products apart.", "values": [{"quantity": "barrier", "definition": "The energy of the saddle less that of the adsorbed complex. The path itself starts 0.26 eV above the latter, and no barrier between those two was calculated.", "eV": {"r²SCAN+rVV10": 1.13, "HSE06-D3(BJ)": 1.16, "rev-vdW-DF2": 1.09, "RPBE": 1.25, "ωB97M-V": 1.13}, "agreement": "The slab's 4 methods with dispersion span 0.07 eV, or 6% of r²SCAN+rVV10's value.", "zero_point_term_to_add_eV": {"r²SCAN+rVV10": 0.01}}, {"quantity": "saddle's energy from the gas", "definition": "The energy of the saddle less that of the reactants apart. It's negative where the saddle lies below the gas's level.", "eV": {"r²SCAN+rVV10": 0.54, "HSE06-D3(BJ)": 0.51, "rev-vdW-DF2": 0.7, "RPBE": 1.76, "ωB97M-V": 0.5}, "agreement": "The slab's 4 methods with dispersion agree on the sign, and span 0.20 eV, or 37% of r²SCAN+rVV10's value. RPBE, without dispersion, has the same sign as r²SCAN+rVV10.", "zero_point_term_to_add_eV": {"r²SCAN+rVV10": 0.02}}, {"quantity": "reverse barrier", "definition": "The energy of the saddle less that of the path's end.", "eV": {"r²SCAN+rVV10": 0.69, "HSE06-D3(BJ)": 0.72, "rev-vdW-DF2": 0.59, "RPBE": 0.47, "ωB97M-V": 0.72}, "agreement": "The slab's 4 methods with dispersion span 0.13 eV, or 19% of r²SCAN+rVV10's value.", "zero_point_term_to_add_eV": {"r²SCAN+rVV10": -0.01}}, {"quantity": "largest rise", "definition": "Each method's own largest rise from one state to a later one, between the reactants and the products, among the states that it calculated. In r²SCAN+rVV10 it's from the adsorbed complex to the products apart.", "eV": {"r²SCAN+rVV10": 1.33, "HSE06-D3(BJ)": 1.29, "rev-vdW-DF2": 1.15, "RPBE": 1.76, "ωB97M-V": 1.32}, "agreement": "The slab's 4 methods with dispersion span 0.18 eV, or 14% of r²SCAN+rVV10's value.", "zero_point_term_to_add_eV": {"r²SCAN+rVV10": -0.01}}, {"quantity": "adsorption energy", "definition": "The energy of the adsorbed complex less that of the reactants apart. It's negative where the gas binds, before it reacts. Only places near the reacting sites were searched.", "eV": {"r²SCAN+rVV10": -0.59, "HSE06-D3(BJ)": -0.65, "rev-vdW-DF2": -0.38, "RPBE": 0.51, "ωB97M-V": -0.63}, "agreement": "The slab's 4 methods with dispersion agree on the sign, and span 0.27 eV, or 46% of r²SCAN+rVV10's value. RPBE, without dispersion, has the opposite sign to r²SCAN+rVV10.", "zero_point_term_to_add_eV": {"r²SCAN+rVV10": 0.02}}, {"quantity": "reaction energy", "definition": "The energy of the products apart less that of the reactants apart. It's negative where the step releases energy. The surface after was relaxed from this path's end, and may not be in its lowest form.", "eV": {"r²SCAN+rVV10": 0.74, "HSE06-D3(BJ)": 0.64, "rev-vdW-DF2": 0.76, "RPBE": 1.11, "ωB97M-V": 0.69}, "agreement": "The slab's 4 methods with dispersion agree on the sign, and span 0.12 eV, or 16% of r²SCAN+rVV10's value. RPBE, without dispersion, has the same sign as r²SCAN+rVV10.", "zero_point_term_to_add_eV": {"r²SCAN+rVV10": 0.01}}, {"quantity": "reaction energy before anything leaves", "definition": "The energy of the path's end less that of the reactants apart.", "eV": {"r²SCAN+rVV10": -0.15, "HSE06-D3(BJ)": -0.21, "rev-vdW-DF2": 0.11, "RPBE": 1.29, "ωB97M-V": -0.22}, "agreement": "The slab's 4 methods with dispersion disagree on the sign, and span 0.33 eV, at least twice the size of r²SCAN+rVV10's value. RPBE, without dispersion, has the opposite sign to r²SCAN+rVV10.", "zero_point_term_to_add_eV": {"r²SCAN+rVV10": 0.04}}, {"quantity": "desorption energy of what leaves", "definition": "The energy of the products apart less that of the path's end. It includes the surface's relaxation afterwards, and no barrier to it was searched for.", "eV": {"r²SCAN+rVV10": 0.88, "HSE06-D3(BJ)": 0.85, "rev-vdW-DF2": 0.65, "RPBE": -0.18, "ωB97M-V": 0.91}, "agreement": "The slab's 4 methods with dispersion agree on the sign, and span 0.26 eV, or 30% of r²SCAN+rVV10's value. RPBE, without dispersion, has the opposite sign to r²SCAN+rVV10.", "zero_point_term_to_add_eV": {"r²SCAN+rVV10": -0.02}}, {"quantity": "reaction energy once the surface has settled", "definition": "The same equation's energy, with the surface after in the lowest form that a separate search found for the ligand on that atom. It was relaxed by DFT, at a cutoff of 570 eV throughout, and no path to it was calculated. This record's doubts don't cover that form.", "eV": {"r²SCAN+rVV10": -0.13, "rev-vdW-DF2": -0.08, "RPBE": 0.09, "HSE06-D3(BJ)": -0.18, "ωB97M-V": -0.16}, "agreement": "The slab's 4 methods with dispersion agree on the sign, and span 0.10 eV, or 77% of r²SCAN+rVV10's value. RPBE, without dispersion, has the opposite sign to r²SCAN+rVV10."}], "rate_constants": {"about": "log₁₀ of rates in s⁻¹ over one saddle at one site, by harmonic transition-state theory. Each takes its method's energies, and r²SCAN+rVV10's quantum vibrations of the atoms that the zero-point terms cover, with those under 50 cm⁻¹ raised to that. The spread is that of the methods with dispersion. It isn't the whole error, since tunnelling, other paths, anharmonic motion and the other atoms' entropy are left out. None is given where a barrier is too low for the theory, or from a molecule that the method binds by under 3kT. They haven't been checked against measurements, and aren't rates of growth or etching.", "tables": [{"of": "From the gas over the saddle. It's for a free site and an ideal gas at 1 Torr, and holds while adsorbed molecules mostly desorb again. None is given where they would mostly fill the site. The products lie above this saddle, so the whole step can be far slower.", "rates": [{"celsius": 150, "log10_per_second": {"r²SCAN+rVV10": -7.4, "HSE06-D3(BJ)": -7.0, "rev-vdW-DF2": -9.4, "RPBE": -21.9, "ωB97M-V": -6.9}, "spread_in_decades": 2.5}, {"celsius": 250, "log10_per_second": {"r²SCAN+rVV10": -6.0, "HSE06-D3(BJ)": -5.7, "rev-vdW-DF2": -7.6, "RPBE": -17.8, "ωB97M-V": -5.6}, "spread_in_decades": 2.0}, {"celsius": 350, "log10_per_second": {"r²SCAN+rVV10": -5.0, "HSE06-D3(BJ)": -4.8, "rev-vdW-DF2": -6.4, "RPBE": -14.9, "ωB97M-V": -4.7}, "spread_in_decades": 1.7}]}, {"of": "From the adsorbed complex over the saddle. The molecule can desorb instead, so this doesn't rank gases by how readily they react. The products lie above this saddle, so the whole step can be far slower.", "rates": [{"celsius": 150, "log10_per_second": {"r²SCAN+rVV10": -1.9, "HSE06-D3(BJ)": -2.3, "rev-vdW-DF2": -1.4, "RPBE": null, "ωB97M-V": -1.9}, "spread_in_decades": 0.9}, {"celsius": 250, "log10_per_second": {"r²SCAN+rVV10": 0.6, "HSE06-D3(BJ)": 0.4, "rev-vdW-DF2": 1.1, "RPBE": null, "ωB97M-V": 0.7}, "spread_in_decades": 0.7}, {"celsius": 350, "log10_per_second": {"r²SCAN+rVV10": 2.4, "HSE06-D3(BJ)": 2.2, "rev-vdW-DF2": 2.8, "RPBE": null, "ωB97M-V": 2.4}, "spread_in_decades": 0.6}]}, {"of": "Backwards from the path's end over the saddle. The molecule can desorb instead, so this doesn't rank gases by how readily they react.", "rates": [{"celsius": 150, "log10_per_second": {"r²SCAN+rVV10": 4.0, "HSE06-D3(BJ)": 3.6, "rev-vdW-DF2": 5.1, "RPBE": null, "ωB97M-V": 3.6}, "spread_in_decades": 1.5}, {"celsius": 250, "log10_per_second": {"r²SCAN+rVV10": 5.5, "HSE06-D3(BJ)": 5.2, "rev-vdW-DF2": 6.4, "RPBE": null, "ωB97M-V": 5.2}, "spread_in_decades": 1.2}, {"celsius": 350, "log10_per_second": {"r²SCAN+rVV10": 6.6, "HSE06-D3(BJ)": 6.3, "rev-vdW-DF2": 7.3, "RPBE": null, "ωB97M-V": 6.3}, "spread_in_decades": 1.0}]}]}, "states": {"about": "All of these are r²SCAN+rVV10's, unless a key names another method. An atom's number is its place in the cell, and a bonded neighbour is any atom within about 1.3 times the sum of the covalent radii, which at a saddle can be a mere contact. Energies count from the surface before the step, with any arriving gas far away. An imaginary wavenumber is from DFT's curvature along a direction that the optimiser's model gave, so its size is a lower limit. A slab's gap and edges are those of the whole thin slab at its k-points, surface states and underside included, so they aren't the material's own. Where a molecule has no bound empty level, its LUMO is a state of its box. The dipole is the whole cell's, and is positive where its positive end is on top.", "in_order": [{"state": "the surface before the step", "is": "a minimum", "lengths_Å": {"F131–Hf112": 1.89}, "bonded_neighbours_Å": {"Hf112": "F131 1.89, F102 2.18, F119 2.21, F122 2.32, F116 2.42, O109 2.02, O89 2.15, O86 2.17", "F131": "Hf112 1.89"}, "bader_charges_e": {"Hf112": 2.82, "F131": -0.67}, "gap_eV": {"r²SCAN+rVV10": 5.26, "HSE06-D3(BJ)": 6.45}, "band_edges_from_the_vacuum_eV": {"r²SCAN+rVV10": {"highest_filled": -9.73, "lowest_empty": -4.48}, "HSE06-D3(BJ)": {"highest_filled": -10.62, "lowest_empty": -4.17}}, "dipole_e_Å": 0.02}, {"state": "the arriving gas", "is": "a molecule of SiCl₃F", "lengths_Å": {"Si133–Cl136": 2.01}, "bonded_neighbours_Å": {"Si133": "F134 1.57, Cl135 2.01, Cl137 2.01, Cl136 2.01", "Cl136": "Si133 2.01"}, "bader_charges_e": {"Si133": 3.14, "Cl136": -0.76}, "homo_lumo_gap_eV": {"r²SCAN+rVV10": 7.46, "HSE06-D3(BJ)": 8.19}}, {"state": "the adsorbed complex", "is": "a minimum off the path, the lowest that was found with the gas whole, which may lie at another site", "energy_eV": -0.59, "lengths_Å": {"Si133–Cl136": 2.0, "F134–Hf104": 2.45, "F134–F125": 2.44}, "bonded_neighbours_Å": {"Hf104": "O109 1.96, O83 2.00, O91 2.26, F125 2.04, F117 2.06, F94 2.14, F101 2.37, F134 2.45", "F125": "Hf104 2.04, Hf106 2.20", "Si133": "F134 1.61, Cl137 2.00, Cl136 2.00, Cl135 2.00", "F134": "Si133 1.61, Hf104 2.45", "Cl136": "Si133 2.00"}, "bader_charges_e": {"Hf104": 2.8, "F125": -0.72, "Si133": 3.13, "F134": -0.87, "Cl136": -0.74, "sum over the atoms from the gas": 0.04}, "gap_eV": {"r²SCAN+rVV10": 4.76, "HSE06-D3(BJ)": 5.74}, "dipole_e_Å": 0.38, "other_bonds_since_the_reactants": "Hf104–F134 formed"}, {"state": "the path's start", "is": "a minimum", "energy_eV": -0.34, "lengths_Å": {"Cl136–Hf112": 4.06, "Si133–F131": 3.33, "Si133–Cl136": 2.03, "F131–Hf112": 1.89}}, {"state": "the saddle", "is": "a saddle", "energy_eV": 0.54, "lengths_Å": {"Cl136–Hf112": 2.71, "Si133–F131": 1.78, "Si133–Cl136": 2.31, "F131–Hf112": 2.12}, "angles_deg": {"Si133–Cl136–Hf112": 89, "F131–Hf112–Cl136": 62, "Cl136–Si133–F131": 76, "Hf112–F131–Si133": 130}, "imaginary_wavenumber_per_cm": 56, "bonded_neighbours_Å": {"Hf112": "O109 2.00, O89 2.17, O86 2.19, F131 2.12, F119 2.16, F102 2.22, F122 2.27, F116 2.46, Cl136 2.71", "F131": "Si133 1.78, Hf112 2.12", "Si133": "F134 1.59, F131 1.78, Cl137 2.03, Cl135 2.05, Cl136 2.31", "Cl136": "Si133 2.31, Hf112 2.71"}, "bader_charges_e": {"Hf112": 2.81, "F131": -0.83, "Si133": 3.15, "Cl136": -0.67}, "gap_eV": {"r²SCAN+rVV10": 3.68, "HSE06-D3(BJ)": 4.68}, "dipole_e_Å": -0.16}, {"state": "the path's end", "is": "a minimum", "energy_eV": -0.15, "lengths_Å": {"Cl136–Hf112": 2.7, "Si133–F131": 1.63, "Si133–Cl136": 3.59, "F131–Hf112": 2.3}, "bonded_neighbours_Å": {"Hf112": "O109 2.03, O86 2.09, O89 2.10, F119 2.19, F122 2.20, F102 2.24, F131 2.30, F116 2.55, Cl136 2.70", "F131": "Si133 1.63, Hf112 2.30", "Si133": "F134 1.56, F131 1.63, Cl135 1.99, Cl137 2.00", "Cl136": "Hf104 2.62, Hf112 2.70"}, "bader_charges_e": {"Hf112": 2.8, "F131": -0.86, "Si133": 3.23, "Cl136": -0.64}, "gap_eV": {"r²SCAN+rVV10": 4.6, "HSE06-D3(BJ)": 5.65}, "dipole_e_Å": 0.49, "other_bonds_since_the_reactants": "Hf104–Cl136 formed, and Hf108–F126 parted"}, {"state": "the surface after the step", "is": "a minimum", "lengths_Å": {"Cl136–Hf112": 2.61}, "bonded_neighbours_Å": {"Hf112": "O109 2.02, O86 2.06, O89 2.07, F119 2.19, F122 2.24, F102 2.24, F116 2.46, Cl136 2.61", "Cl136": "Hf112 2.61, Hf104 2.70"}, "bader_charges_e": {"Hf112": 2.77, "Cl136": -0.63}, "gap_eV": {"r²SCAN+rVV10": 4.59, "HSE06-D3(BJ)": 5.67}, "band_edges_from_the_vacuum_eV": {"r²SCAN+rVV10": {"highest_filled": -9.01, "lowest_empty": -4.42}, "HSE06-D3(BJ)": {"highest_filled": -9.74, "lowest_empty": -4.07}}, "dipole_e_Å": 0.12, "other_bonds_since_the_reactants": "Hf104–Cl136 formed, and Hf108–F126 parted"}, {"state": "the leaving gas", "is": "a molecule of SiCl₂F₂", "lengths_Å": {"Si133–F131": 1.57}, "bonded_neighbours_Å": {"F131": "Si133 1.57", "Si133": "F134 1.57, F131 1.57, Cl137 2.01, Cl135 2.01"}, "bader_charges_e": {"F131": -0.85, "Si133": 3.23}, "homo_lumo_gap_eV": {"r²SCAN+rVV10": 8.04, "HSE06-D3(BJ)": 8.62}}]}, "structures": {"about": "Positions in Å of the reacting groups and the atoms that hold them, with the vacuum along +z. The minima and saddles are r²SCAN+rVV10's. The slab is periodic in its plane, so two bonded atoms may be printed a cell apart.", "the path's start": "Hf104 -1.82 -0.39 14.57; Hf112 -1.41 3.30 15.03; F131 -1.10 3.83 16.82; Si133 -2.06 2.33 19.63; F134 -0.83 3.30 19.74; Cl135 -2.37 1.49 21.43; Cl136 -1.62 0.88 18.28; Cl137 -3.68 3.38 19.06", "the saddle": "Hf104 -1.84 -0.40 14.56; Hf112 -1.42 3.26 15.11; F131 -0.76 4.35 16.81; Si133 -1.04 4.07 18.55; F134 0.03 5.22 18.77; Cl135 -0.51 2.96 20.19; Cl136 -1.74 2.10 17.54; Cl137 -2.86 4.95 18.76", "the path's end": "Hf104 -1.86 -0.31 14.70; Hf112 -1.46 3.18 14.97; F131 -0.97 4.13 17.00; Si133 -0.46 4.15 18.55; F134 0.02 5.61 18.81; Cl135 1.00 2.84 18.81; Cl136 -1.57 1.21 16.82; Cl137 -2.10 3.75 19.63"}, "notes_on_the_results": {"doubts": ["By the surface after the step, Hf108–F126 parted too. The equation doesn't show that, and the energies include it.", "In the adsorbed complex, from which the barrier counts, the gas is bonded to Hf104 and not to the reacting site. It binds there by 0.59 eV in r²SCAN+rVV10, so much of that value may be its release, and not the reaction's own barrier.", "This path leaves the surface 0.87 eV above its lowest form, so its reaction energy, and any rise to its products, overstate what the exchange has to cost."]}, "run_times": ["search for a molecule's low forms with the learned potential OrbMol-v2, 2 runs (5 atoms): 13 to 18 s each on 8 vCPUs (AMD EPYC).", "search for the step's paths with the learned potential PET-MAD and D3(BJ) (137 atoms): 5,928 s on 16 vCPUs (Intel Xeon).", "r²SCAN+rVV10 relaxation, with the learned potential PET-MAD choosing the steps, 13 runs (132 to 137 atoms): 49 to 357 s each on 16 vCPUs (AMD EPYC, AMD EPYC 9755, Intel Xeon, Intel Xeon 6975P-C).", "r²SCAN+rVV10 single point, with a search for lower electronic states, 16 runs (132 to 137 atoms): 105 to 283 s each on 16 vCPUs (AMD EPYC, Intel Xeon, Intel Xeon 6975P-C, Intel Xeon Platinum 8488C).", "r²SCAN+rVV10 relaxation of a molecule in the DFT code, with the learned potential PET-MAD choosing the steps, 3 runs (5 atoms): 18 to 96 s each on 8 vCPUs (AMD EPYC, Intel Xeon).", "r²SCAN+rVV10 single point of a molecule in the DFT code, with a search for lower electronic states, 5 runs (5 atoms): 18 to 48 s each on 8 vCPUs (AMD EPYC, Intel Xeon).", "r²SCAN+rVV10 search for saddles and their ends in the DFT code, with the learned potential PET-MAD choosing the steps (137 atoms): 1,504 s on 16 vCPUs (AMD EPYC).", "rev-vdW-DF2 single point of a molecule in the DFT code, with a search for lower electronic states, 4 runs (5 atoms): 14 to 35 s each on 8 vCPUs (AMD EPYC, Intel Xeon).", "RPBE single point of a molecule in the DFT code, with a search for lower electronic states, 4 runs (5 atoms): 12 to 45 s each on 8 vCPUs (AMD EPYC, Intel Xeon).", "HSE06-D3(BJ) single point of a molecule in the DFT code, with a search for lower electronic states, 4 runs (5 atoms): 27 to 98 s each on 8 vCPUs (AMD EPYC, Intel Xeon).", "ωB97M-V single point of a molecule in the DFT code, with a search for lower electronic states, 4 runs (5 atoms): 66 to 277 s each on 8 vCPUs (AMD EPYC, Intel Xeon).", "rev-vdW-DF2 single point, with a search for lower electronic states, 3 runs (132 atoms): 56 to 74 s each on 16 vCPUs (AMD EPYC).", "RPBE single point, with a search for lower electronic states, 3 runs (132 atoms): 46 to 64 s each on 16 vCPUs (AMD EPYC).", "HSE06-D3(BJ) single point, with a search for lower electronic states, 2 runs (132 atoms): 24 to 28 s each on one H200.", "ωB97M-V single point, with a search for lower electronic states, 2 runs (132 atoms): 51 to 54 s each on one H200.", "rev-vdW-DF2 single points on 4 structures in the DFT code, with a search for lower electronic states (137 atoms): 313 s on 16 vCPUs (AMD EPYC).", "RPBE single points on 4 structures in the DFT code, with a search for lower electronic states (137 atoms): 328 s on 16 vCPUs (Intel Xeon).", "HSE06-D3(BJ) single points on 4 structures in the DFT code, with a search for lower electronic states (137 atoms): 116 s on one H100.", "ωB97M-V single points on 4 structures in the DFT code, with a search for lower electronic states (137 atoms): 238 s on one H100.", "r²SCAN+rVV10 force constants by finite differences in the DFT code, 5 runs (132 to 137 atoms): 149 to 864 s each on 16 vCPUs (AMD EPYC, Intel Xeon, Intel Xeon 6975P-C).", "r²SCAN+rVV10 force constants by finite differences in the DFT code, 2 runs (5 atoms): 90 to 93 s each on 8 vCPUs (AMD EPYC).", "search for bound states with the learned potential PET-MAD and D3(BJ) (137 atoms): 364 s on 16 vCPUs (AMD EPYC).", "search for low forms with the learned potential PET-MAD and D3(BJ) (132 atoms): 1,632 s on 16 vCPUs (AMD EPYC).", "HSE06-D3(BJ) single point, with a search for lower electronic states (132 atoms): 23 s on one H100.", "ωB97M-V single point, with a search for lower electronic states (132 atoms): 61 s on one H100.", "r²SCAN+rVV10 relaxation of a molecule in the DFT code, with the learned potential OrbMol-v2 choosing the steps, 2 runs (5 atoms): 16 to 32 s each on 16 vCPUs (AMD EPYC)."]}